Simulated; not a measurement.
{"formula": "YbPdGa2", "space_group": "Cmcm", "property": "phonon spectrum", "method": {"name": "harmonic phonons by finite displacements in r²SCAN", "program": "The DFT code for the forces and phonopy 4.13 for the interpolation, with our own scripts for the force constants and sums", "known_error": "In our tests on crystals that r²SCAN makes metals without moments, the entropy at 298 K was typically 2% from the measured one and at worst 13% too low (13 crystals), the highest optical frequency at Γ, without any longitudinal shift, typically 4% and at worst 14% (14), and the zone's boundary wasn't tested."}, "notes": ["The force constants are from frozen waves at 14 distinct wavevectors, on a superlattice that is at least 13 Å across.", "The electrons are smeared by 0.15 eV, which weakens any anomaly that comes from the Fermi surface.", "The sums over the modes are given whether or not the crystal survives to each temperature, and leave out anharmonicity, thermal expansion and the electrons' part.", "The k-points can move a metal's low modes far: in our tests a denser mesh raised one by half in one metal, and made a large imaginary one real in another.", "An instability that the Fermi surface causes between the calculated wavevectors could be missed, as could a weak one to a uniform strain.", "The Debye temperature is that of a Debye spectrum with the same mean frequency, and can lie far from the usual one, which rests on the sound waves.", "The dispersion's lines are in the reciprocal axes of the conventional cell, and run from Γ up to the wave that doubles the primitive cell. A point with * is interpolated, which is least sure for the lowest branches, and can make a real mode imaginary.", "Wavevectors q are in the reciprocal axes of the conventional cell. After ≡ comes the shortest equivalent one.", "The values leave out spin–orbit coupling.", "The remaining notes are on the crystal's structure and ground state.", "r²SCAN binds trivalent Yb too weakly, by about 0.6 eV for each Yb atom beyond its usual error, and divalent YbCl₂ by 0.4, in our tests against measurement. It also puts Yb's filled 4f levels too high, which narrows the gap of a compound of divalent Yb or closes it."], "caution": "The crystal's structure or ground state is in some doubt; see the notes after the results.", "structure": {"cell": {"a": 4.387, "b": 9.977, "c": 6.702}, "sites": [["Yb", "4c", 0, 0.0849, 0.25], ["Pd", "4c", 0, 0.7962, 0.25], ["Ga", "8f", 0, 0.3695, 0.0562]], "relaxed_in": "r²SCAN", "starting_structure": "a calculated one from the Materials Project"}, "values": {"has_imaginary_modes": false, "highest_frequency_cm-1": 218, "optical_frequencies_at_gamma_cm-1": [68, 76, 78, 78, 96, 102, 112, 114, 121, 126, 134, 140, 144, 144, 159, 162, 167, 174, 184, 201, 212], "frequencies_at_zone_boundary_cm-1": {"q = (1/2, 1/2, 0)": [29, 43, 65, 71, 79, 80, 85, 87, 88, 112, 114, 123, 127, 128, 133, 148, 151, 153, 156, 162, 163, 164, 215, 218], "q = (1, 0, 0) ≡ (0, 1, 0)": [43, 48, 54, 61, 79, 81, 84, 89, 92, 114, 115, 117, 128, 133, 135, 136, 146, 148, 152, 162, 171, 184, 207, 213], "q = (0, 0, 1/2)": [46, 46, 61, 61, 74, 74, 93, 93, 94, 94, 111, 111, 127, 127, 146, 146, 151, 151, 165, 165, 176, 176, 212, 212], "q = (1/2, 1/2, 1/2)": [54, 54, 65, 65, 71, 71, 86, 86, 99, 99, 115, 115, 130, 130, 144, 144, 152, 152, 159, 159, 169, 169, 215, 215], "q = (1, 0, 1/2) ≡ (0, 1, 1/2)": [66, 66, 71, 71, 74, 74, 79, 79, 85, 85, 118, 118, 138, 138, 144, 144, 145, 145, 150, 150, 176, 176, 213, 213]}, "dispersion_cm-1": {"(ζ, 0, 0)": {"ζ = 0": [0, 0, 0, 68, 76, 78, 78, 96, 102, 112, 114, 121, 126, 134, 140, 144, 144, 159, 162, 167, 174, 184, 201, 212], "ζ = 1/4*": [29, 47, 59, 66, 68, 74, 79, 97, 98, 107, 111, 117, 126, 128, 141, 144, 154, 158, 160, 161, 168, 177, 209, 215], "ζ = 1/2": [39, 41, 56, 75, 77, 78, 83, 85, 98, 112, 119, 119, 122, 128, 132, 148, 149, 154, 159, 162, 163, 164, 215, 217], "ζ = 3/4*": [44, 63, 65, 66, 71, 79, 81, 89, 93, 101, 119, 120, 125, 130, 131, 135, 152, 157, 157, 160, 166, 175, 212, 216], "ζ = 1": [43, 48, 54, 61, 79, 81, 84, 89, 92, 114, 115, 117, 128, 133, 135, 136, 146, 148, 152, 162, 171, 184, 207, 213]}, "(0, ζ, 0)": {"ζ = 0": [0, 0, 0, 68, 76, 78, 78, 96, 102, 112, 114, 121, 126, 134, 140, 144, 144, 159, 162, 167, 174, 184, 201, 212], "ζ = 1/4*": [12, 18, 31, 70, 73, 77, 78, 94, 98, 112, 113, 118, 129, 134, 140, 144, 144, 157, 163, 165, 174, 184, 202, 212], "ζ = 1/2": [25, 33, 61, 66, 72, 76, 78, 92, 92, 101, 113, 126, 128, 134, 139, 143, 146, 154, 157, 164, 173, 184, 203, 212], "ζ = 3/4*": [38, 42, 61, 63, 79, 80, 87, 88, 90, 98, 113, 123, 131, 134, 137, 141, 144, 151, 151, 163, 172, 184, 206, 213], "ζ = 1": [43, 48, 54, 61, 79, 81, 84, 89, 92, 114, 115, 117, 128, 133, 135, 136, 146, 148, 152, 162, 171, 184, 207, 213]}, "(0, 0, ζ)": {"ζ = 0": [0, 0, 0, 68, 76, 78, 78, 96, 102, 112, 114, 121, 126, 134, 140, 144, 144, 159, 162, 167, 174, 184, 201, 212], "ζ = 1/8*": [13, 16, 21, 67, 77, 79, 79, 93, 102, 110, 114, 120, 126, 136, 139, 141, 146, 158, 162, 167, 174, 183, 203, 213], "ζ = 1/4*": [26, 32, 40, 64, 78, 80, 82, 88, 100, 105, 112, 118, 127, 133, 140, 144, 148, 156, 163, 167, 174, 182, 206, 213], "ζ = 3/8*": [37, 48, 51, 66, 73, 78, 86, 89, 98, 100, 111, 114, 127, 129, 144, 147, 149, 153, 164, 166, 174, 179, 210, 214], "ζ = 1/2": [46, 46, 61, 61, 74, 74, 93, 93, 94, 94, 111, 111, 127, 127, 146, 146, 151, 151, 165, 165, 176, 176, 212, 212]}}, "density_of_states": {"bin_width_cm-1": 20, "percent_of_modes": [0, 2, 8, 16, 12, 12, 12, 17, 13, 1, 8]}, "mean_frequency_cm-1": 121, "mean_frequency_by_element_cm-1": {"Yb": 85, "Pd": 118, "Ga": 141}, "debye_temperature_of_the_mean_frequency_K": 232, "widest_gap_cm-1": 17, "branch_groups": [{"branches": 22, "range_cm-1": [0, 184], "kinetic_energy_percent": {"Ga": 46, "Yb": 27, "Pd": 27}}, {"branches": 2, "range_cm-1": [201, 218], "kinetic_energy_percent": {"Ga": 91}}], "zero_point_energy_meV_per_atom": 22.5, "vibrational_free_energy_meV_per_atom": {"50 K": 22, "100 K": 16, "200 K": -10, "298 K": -47, "600 K": -205, "1000 K": -475}, "vibrational_entropy_J_per_K_mol_atoms": {"50 K": 6.0, "100 K": 16.6, "200 K": 31.5, "298 K": 41.0, "600 K": 58.1, "1000 K": 70.8}, "isochoric_heat_capacity_J_per_K_mol_atoms": {"50 K": 10.9, "100 K": 19.2, "200 K": 23.2, "298 K": 24.1, "600 K": 24.7, "1000 K": 24.9}, "isochoric_specific_heat_at_298_K_J_per_g_K": 0.231, "mean_on_site_force_constant_N_per_m": {"Yb": 84, "Pd": 97, "Ga": 90}, "rms_displacement_along_one_axis_at_298_K_Å": {"Yb": 0.096, "Pd": 0.094, "Ga": 0.098}, "rms_displacement_along_one_axis_at_0_K_Å": {"Yb": 0.037, "Pd": 0.04, "Ga": 0.045}, "rms_displacement_by_axis_at_298_K_Å": {"Yb": {"a": 0.092, "b": 0.09, "c": 0.105}, "Pd": {"a": 0.085, "b": 0.087, "c": 0.109}, "Ga": {"a": 0.101, "b": 0.106, "c": 0.086}}}, "ground_state": {"method": "r²SCAN", "program": "dft", "energy_above_hull_meV_per_atom": 0, "magnetic_order": "none"}, "notes_on_the_results": {"notes": ["The zone's boundary is listed only where a wave doubles the cell. The softest mode there has 40% of its kinetic energy on Ga, 36% on Pd and 24% on Yb.", "The remaining notes are on the crystal's structure and ground state.", "Spin–orbit coupling takes the ground state's density of states at the Fermi level from 0.91 to 1.90 per eV per atom. So large a change may come from a sharp peak, and is then unreliable."]}, "run_times": {"this_property": ["r²SCAN single point (8 atoms, 768 k-points): 49 s on 4 vCPUs (Intel Xeon).", "r²SCAN single point, 74 runs: from 41 s (8 atoms, 768 k-points) to 5.6 min (32 atoms, 192 k-points) on 16 vCPUs, summing to 3.5 h.", "phonopy, phonon spectrum and thermal properties from given force constants (8 atoms): 2 s on 4 vCPUs (Intel Xeon).", "phonopy, phonon density of states from given force constants (8 atoms): 2 s on 4 vCPUs (Intel Xeon).", "phonopy, phonon dispersion from given force constants (8 atoms): 1 s on 4 vCPUs (Intel Xeon).", "Together these used 56 vCPU-hours."]}}